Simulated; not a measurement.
{"formula": "MgNiSn", "space_group": "Pnma", "property": "band gap", "method": {"name": "HSE06, without phonons or spin–orbit coupling", "program": "dft", "known_error": "In our tests HSE06 closed several narrow gaps, of up to 0.3 eV, and an optical one of 0.75 eV. A zero can also be false where the real crystal has a lower symmetry."}, "values": {"band_gap_eV": 0.0, "band_gap_with_spin_orbit_eV": null}, "structure": {"cell": {"a": 8.437, "b": 4.282, "c": 6.132}, "sites": [["Mg", "4c", 0.1109, 0.25, 0.2125], ["Ni", "4c", 0.3877, 0.25, 0.982], ["Sn", "4c", 0.1487, 0.25, 0.7212]], "relaxed_in": "r²SCAN", "starting_structure": "a calculated one from the Alexandria database"}, "ground_state": {"method": "r²SCAN", "program": "dft", "energy_above_hull_meV_per_atom": 0, "band_gap_eV": 0.0, "band_gap_with_spin_orbit_eV": 0.0, "magnetic_order": "none"}, "notes_on_the_results": {"notes": ["HSE06 with spin–orbit coupling wasn't run, since so plain a metal would have no gap with it either."]}, "run_times": {"this_property": ["HSE06 single point with band energies (12 atoms, 108 k-points, bands at 11 k-points): 69 s on 16 vCPUs (AMD EPYC)."]}}